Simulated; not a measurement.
{"formula": "Sc3Zn8", "space_group": "Immm", "property": "Bader charges", "method": {"name": "r²SCAN, with Bader's analysis of the density", "program": "our DFT code", "known_error": "In our tests on over 100 crystals, our DFT code's and VASP's mean charges of an element differed by 0.01 e in the median, and by about 0.3 e at most, in perchlorates, where our DFT code's match a calculation with all the electrons."}, "notes": ["Sites are numbered by element in the order of the structure's list, and are given only where an element's atoms differ by 0.05 e or more.", "A Bader charge is not an oxidation state: in a salt it's usually smaller, and in an alloy it also counts how the atoms share the space.", "Our own script averages the atoms' charges, and gives any maximum of the density on a bond between two like atoms of a non-metal or metalloid to those atoms.", "Electrons between the atoms, as in an electride, count as an atom's unless the density has a maximum there."], "values": {"mean_charges_e": {"Sc": 1.51, "Zn": -0.57}, "charges_of_unlike_sites_e": {"Zn1": -0.2, "Zn2": -0.74, "Zn3": -0.73, "Zn4": -0.6}, "mean_basin_volumes_Å3": {"Sc": 11.9, "Zn": 18.3}}, "structure": {"cell": {"a": 3.2, "b": 4.284, "c": 26.579}, "sites": [["Sc", "2a", 0, 0, 0], ["Sc", "4j", 0.5, 0, 0.3584], ["Zn", "4i", 0, 0, 0.2625], ["Zn", "4i", 0, 0, 0.453], ["Zn", "4j", 0.5, 0, 0.0929], ["Zn", "4j", 0.5, 0, 0.1852]], "relaxed_in": "r²SCAN", "starting_structure": "a calculated one from the Alexandria database"}, "ground_state": {"method": "r²SCAN", "program": "our DFT code", "energy_above_hull_meV_per_atom": 20, "magnetic_order": "none"}, "run_times": {"this_property": ["Our DFT code, r²SCAN single point with Bader charges (11 atoms, 480 k-points): 45 s on 4 vCPUs (AMD EPYC)."]}}